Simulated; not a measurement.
{"formula": "SrMn2(P2O7)2", "space_group": "P-1", "property": "lattice thermal conductivity", "of": {"temperature_K": 300}, "method": {"name": "the phonons' Boltzmann equation with three-phonon, four-phonon and isotope scattering but none by spins, and wave-like tunnelling between branches, on forces from r²SCAN+U", "program": "The DFT code, phono3py 4.13 and FourPhonon 1.3, with our own scripts for the force constants", "known_error": "In our test of r²SCAN near 300 K on 44 crystals that are bonded in three dimensions, it lay typically 13% above single crystals' measured values and 50% above polycrystals', and one in ten was off by a factor of 2. None of those was a metal or a magnet, or held hydrogen."}, "notes": ["The crystal is taken as perfectly ordered, and any mixing of its elements on one kind of site, as in a solid solution, would usually lower the conductivity, and greatly if their masses differ widely.", "The conductivity is a mean over directions, for the perfect lattice as it is at 0 K, whether or not that survives to this temperature.", "The force constants were fitted to the forces in 70 randomly displaced supercells, with Born charges found by perturbation theory with PBEsol+U, on the crystal as relaxed in that, with a U of 3.9 eV on Mn.", "The forces are those of the antiferromagnetic state that was calculated, at 0 K. Heat that the spins carry is left out, and so is their scattering of phonons. That scattering would lower the lattice's part, above all where the spins are disordered. In our test at 300 K, MnF₂, MnO and MnTe, and NiO and Fe₂O₃ with a U, came out at 0.7 to 1.4 times their measured conductivities, but Cr₂O₃ at 3.4 times.", "The strongest bonds set the cubic forces' share, which says little of a loosely held atom.", "The carriers' medians are weighted by the heat that each mode carries, and that of the free path needn't be the product of the other two. These medians follow whichever modes still carry the heat, so more scattering can raise them.", "Branches are counted from the lowest at each wavevector.", "The phonons' mesh has 315 wavevectors, and a listed mode's share of the heat is that of all its equivalent wavevectors together. The modes nearest Γ also stand for the longer waves that the mesh misses, so their shares, and those of the lowest frequencies, depend on the mesh. The four-phonon rates are sampled at random, so the lifetime and share of a mode that is scattered mostly that way can be far off.", "Tunnelling between branches is in the conductivity, and is left out of the shares of the heat and of the medians.", "An element's sites are numbered in the order in which the structure lists them.", "The heat capacity and the diffusivity too are the vibrations' alone.", "Wavevectors q are in the reciprocal axes of the conventional cell.", "The remaining notes are on the crystal's structure and ground state.", "In our tests on oxides, the gap in r²SCAN with a U missed measured ones by 0.5 eV on average, and was about as often too wide as too narrow.", "r²SCAN+U can choose the wrong magnetic order, or give one to a crystal that really has none."], "values": {"conductivity_W_per_m_K": 2.7, "conductivity_by_axis_W_per_m_K": {"a": 3.0, "b": 2.8, "c": 2.1}, "principal_conductivities_W_per_m_K": [2.0, 2.8, 3.3], "isotopically_pure_conductivity_W_per_m_K": 2.7, "conductivity_in_100_nm_grains_W_per_m_K": 2.3, "conductivity_by_axis_within_one_100_nm_grain_W_per_m_K": {"a": 2.6, "b": 2.3, "c": 1.8}, "frequency_below_which_heat_is_carried_in_100_nm_grains_cm-1": {"50%": 90, "90%": 349}, "percent_of_heat_by_the_lowest_three_branches_in_100_nm_grains": 48, "lattice_thermal_diffusivity_mm2_per_s": 1.2, "isochoric_heat_capacity_MJ_per_m3_K": 2.19, "heat_carriers": {"median_free_path_nm": 9.8, "median_speed_km_per_s": 2.8, "median_lifetime_ps": 3.5, "percent_of_heat_capacity_that_carries_half_the_heat": 1.2}, "frequency_below_which_heat_is_carried_cm-1": {"50%": 66, "90%": 305}, "percent_of_heat_by_frequency_cm-1": {"0 to 50": 37, "50 to 100": 27, "100 to 150": 12, "150 to 200": 7, "200 to 250": 3, "250 to 300": 3, "300 to 350": 2, "350 to 400": 2, "400 to 450": 1, "over 450": 5}, "percent_of_heat_by_branch": {"1": 20, "2": 22, "3": 15, "4": 4, "5": 5, "6": 4, "7 to 63": 30}, "modes_that_carry_the_most_heat": [{"branch": 1, "at": "q = (1/9, 0, 0)", "equivalent_wavevectors": 2, "frequency_cm-1": 29, "speed_km_per_s": 4.1, "lifetime_ps": 21, "percent_of_heat": 2.8}, {"branch": 3, "at": "q = (0, 1/7, 0)", "equivalent_wavevectors": 2, "frequency_cm-1": 49, "speed_km_per_s": 6.9, "lifetime_ps": 8.1, "percent_of_heat": 2.6}, {"branch": 1, "at": "q = (0, 1/7, 1/5)", "equivalent_wavevectors": 2, "frequency_cm-1": 36, "speed_km_per_s": 4.3, "lifetime_ps": 19, "percent_of_heat": 2.5}, {"branch": 3, "at": "q = (0, 0, 1/5)", "equivalent_wavevectors": 2, "frequency_cm-1": 45, "speed_km_per_s": 4.6, "lifetime_ps": 13, "percent_of_heat": 2.4}, {"branch": 2, "at": "q = (1/9, 1/7, 0)", "equivalent_wavevectors": 2, "frequency_cm-1": 34, "speed_km_per_s": 4.1, "lifetime_ps": 18, "percent_of_heat": 2.3}, {"branch": 2, "at": "q = (1/9, 0, 0)", "equivalent_wavevectors": 2, "frequency_cm-1": 31, "speed_km_per_s": 3.8, "lifetime_ps": 16, "percent_of_heat": 2.0}, {"branch": 2, "at": "q = (0, 1/7, 0)", "equivalent_wavevectors": 2, "frequency_cm-1": 23, "speed_km_per_s": 3.4, "lifetime_ps": 24, "percent_of_heat": 1.9}, {"branch": 2, "at": "q = (1/9, 0, 1/5)", "equivalent_wavevectors": 2, "frequency_cm-1": 38, "speed_km_per_s": 3.4, "lifetime_ps": 20, "percent_of_heat": 1.8}], "heat_capacity_weighted_anharmonic_linewidth_percent_of_frequency": 2.3, "cubic_forces_at_classical_thermal_displacements_percent_of_harmonic": 14, "four_phonon_percent_of_heat_carrying_phonons_scattering": 19, "tunnelling_percent_of_conductivity": 15}, "structure": {"cell": {"a": 4.778, "b": 7.193, "c": 7.953, "alpha": 87.02, "beta": 85.25, "gamma": 71.02}, "sites": [["Sr", "1a", 0, 0, 0], ["Mn", "1b", 0, 0, 0.5], ["Mn", "1e", 0.5, 0.5, 0], ["P", "2i", 0.0284, 0.3776, 0.2411], ["P", "2i", 0.3933, 0.2249, 0.7043], ["O", "2i", 0.0975, 0.1877, 0.342], ["O", "2i", 0.1164, 0.6459, 0.9194], ["O", "2i", 0.1874, 0.1026, 0.7122], ["O", "2i", 0.2007, 0.4503, 0.6556], ["O", "2i", 0.3114, 0.4281, 0.1991], ["O", "2i", 0.3731, 0.8162, 0.4424], ["O", "2i", 0.4883, 0.7757, 0.1228]], "relaxed_in": "r²SCAN+U (U = 1.7 eV on Mn)", "starting_structure": "a guess, made by putting other elements into another crystal's structure, and relaxing or resizing it with learned potentials"}, "ground_state": {"method": "r²SCAN+U", "program": "dft", "energy_above_hull_meV_per_atom": 0, "magnetic_order": "antiferromagnetic"}, "notes_on_the_results": {"notes": ["The direction of the lowest principal value lies 19° from c.", "The conductivity would be 26% higher without four-phonon scattering, and unchanged in the relaxation-time approximation.", "Our own correction for the longest sound waves, which phono3py's mesh samples poorly, gives 13% of the conductivity.", "The grains' walls are taken to scatter every phonon. The conductivity in grains includes 0.42 W/(m K) of tunnelling, which was calculated again with the walls' scattering added to the modes' widths. The values by axis within one grain include tunnelling.", "Tunnelling isn't calculated again for the mean values without four-phonon scattering and with one isotope of each element, but is held at 0.42 W/(m K).", "By the fitted force constants, the lowest optical mode at Γ is 72 cm⁻¹, with 71% of its kinetic energy on Sr and 20% on O; and the lowest mode of the waves that double the cell, at q = (0, 0, 1/2), is 39 cm⁻¹, with 52% of its kinetic energy on O (19% on O1 and 10% on O3), 26% on Sr and 17% on P (12% on P2). Under 40 cm⁻¹ the fit can be off by tens of cm⁻¹, and can hide a weak instability. A mode can be low because its atoms are heavy, so these shares needn't show which atom is held most loosely.", "A separate calculation of its harmonic spectrum, by frozen waves, found no imaginary mode at its own wavevectors."]}, "run_times": {"this_property": ["Drawing of randomly displaced supercells: 4 s on 4 vCPUs (AMD EPYC).", "r²SCAN+U single point, 74 runs (spin-polarised): from 52 s (126 atoms, 4 k-points) to 7.3 min (210 atoms, 8 k-points) on 16 vCPUs, summing to 2.4 h.", "PBEsol+U single point, 3 runs (42 atoms, spin-polarised): from 15 s (20 k-points) to 31 s (80 k-points) on 16 vCPUs (AMD EPYC), summing to 64 s.", "PBEsol+U search for the lowest filling of the orbitals (42 atoms, 6 k-points, spin-polarised, light settings): 26 s on 4 vCPUs (AMD EPYC).", "PBEsol+U relaxation (42 atoms, 20 k-points, spin-polarised, 7 steps): 36 s on 16 vCPUs (AMD EPYC).", "PBEsol+U single point with band energies, 3 runs (42 atoms, 80 k-points, spin-polarised): from 50 s (bands at 45 k-points) to 74 s (bands at 99 k-points) on 16 vCPUs (AMD EPYC), summing to 3.0 min.", "PBEsol+U DFPT permittivity and Born charges with their ground state (42 atoms, 56 k-points, further k-points of its own for the field's response, spin-polarised): 2.7 min on 16 vCPUs (AMD EPYC).", "phono3py and FourPhonon, phonon Boltzmann transport with three-phonon scattering and randomly sampled four-phonon processes, after a fit of force constants to given forces (21 atoms, 315 three-phonon q-points): 15 min on 16 vCPUs (Intel Xeon).", "Together these used 44 vCPU-hours."]}}